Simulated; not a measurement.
{"formula": "Mo3Se4S2", "space_group": "P3m1", "property": "large polarons", "method": {"name": "r²SCAN+rVV10, by Fröhlich's model and Feynman's solution of it, from the band masses, the Born charges and the vibrations at Γ, with the response to a field in r²SCAN", "program": "dft", "known_error": "In our tests on six simple semiconductors and halides, the electrons' coupling lay within 20% of the value that follows from measurements in five (listed by Devreese, arXiv:cond-mat/0004497) and was half of it in CuCl (whose measured phonon we took from memory), and holes, edges of d or f bands and compounds of Pb, Bi or Po weren't tested."}, "notes": ["Spin–orbit coupling is left out. Where an edge is made of the levels of Se, other than s levels, it can change that carrier's mass severalfold, and the other values change with the mass.", "Masses are in electron masses, at the polar phonons' energy from each band edge, and α is the Fröhlich coupling. The model leaves out short-range forces, which can trap a carrier whatever its α."], "caution": "Some of these results are doubtful; see the notes after them.", "structure": {"cell": {"a": 3.258, "c": 19.924}, "sites": [["Mo", "1a", 0, 0, 0], ["Mo", "1a", 0, 0, 0.3496], ["Mo", "1b", "1/3", "2/3", 0.6691], ["Se", "1a", 0, 0, 0.5852], ["Se", "1a", 0, 0, 0.7532], ["Se", "1b", "1/3", "2/3", 0.084], ["Se", "1b", "1/3", "2/3", 0.916], ["S", "1b", "1/3", "2/3", 0.2729], ["S", "1b", "1/3", "2/3", 0.4265]], "relaxed_in": "r²SCAN+rVV10", "starting_structure": "a calculated one from the Alexandria database"}, "values": {"electron_frohlich_coupling": null, "electron_polaron_binding_meV": null, "electron_polaron_mass_m_e": null, "hole_frohlich_coupling": 0.03, "hole_polaron_binding_meV": 1.1, "hole_polaron_mass_m_e": 1.1, "mean_longitudinal_polar_phonon_meV": 37}, "ground_state": {"method": "r²SCAN+rVV10", "program": "dft", "energy_above_hull_meV_per_atom": 20, "magnetic_order": "none"}, "notes_on_the_results": {"notes": ["ε∞ is 11.99 and ε₀ is 12.2, and 1/ε∞ − 1/ε₀, as a mean over directions, is 0.00151. The longitudinal polar modes that screen most lie between 36 and 46 meV.", "Electrons, at K: by our interpolation, one of their bands is flat, or curves the other way, in some direction, so no mass is given, and the model isn't applied.", "Holes, at A: the conductivity mass is 1.1, and α uses ⟨√m⟩² = 1.0. Summed over the polar modes, α is 0.03, and with a mean phonon of 37 meV the length √(ħ/2mω) is 9.9 Å. The polaron is bound by 1.1 meV, and its mass is 1.1.", "Each band within 0.12 eV of an edge is calculated out to 0.4 Å⁻¹ from it, and interpolated smoothly between the calculated directions. The conductivity mass is from the carriers' mean squared speed in those bands, by Boltzmann's weights. Their kT is set to two fifths of the phonons' energy, so that a parabolic band's current would be carried at that energy.", "For the coupling and the range of masses, a band is taken as a parabola in each direction, which understates α and the polaron's mass where it flattens further out. Where it doesn't reach the phonons' energy, the parabola is fitted where it comes nearest to that, and is rough. In the coupling, a split-off band counts by its Boltzmann factor at 300 K, or is left out if it's over 0.04 eV away and flat in some direction. A polaron's mass is the conductivity mass times the factor that Feynman's whole solution gives for the ellipsoid that best fits its band.", "The lowest vibration at Γ, at 5 cm⁻¹, is too near zero to tell whether the crystal would distort.", "In this method a strain lowers the structure's energy, so it is mechanically unstable, and these values are for it undistorted.", "With so narrow a calculated gap, ε∞ and a light band's mass can be far off, and the polarons' values with them.", "The remaining notes are on the crystal's structure and ground state.", "The crystal lies 20 meV per atom above another structure of this formula, one from our own calculations in space group Cmcm.", "At its size, the gap in r²SCAN+rVV10 is typically 20 to 40% too narrow, by our tests, and can be under half the real one."]}, "run_times": {"this_property": ["r²SCAN+rVV10 finite-difference Γ-point phonons with their ground state (9 atoms, 288 k-points): 1.7 min on 16 vCPUs (AMD EPYC).", "r²SCAN DFPT permittivity and Born charges with their ground state (9 atoms, 288 k-points, further k-points of its own for the field's response): 33 s on 16 vCPUs (AMD EPYC).", "r²SCAN+rVV10 single point with band energies, 2 runs (9 atoms, 144 k-points): 15 s (bands at 56 k-points) and 19 s (bands at 70 k-points) on 4 vCPUs (AMD EPYC).", "r²SCAN+rVV10 single point with band energies (9 atoms, 144 k-points, bands at 169 k-points): 58 s on 4 vCPUs (Intel Xeon).", "Together these used 42 vCPU-minutes."]}}